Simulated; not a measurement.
{"formula": "Ag3Sb4F24", "space_group": "I-43d", "property": "orbital make-up of the electronic states", "method": {"name": "r²SCAN, with Löwdin's projections of the states", "program": "our DFT code", "known_error": "In our tests on 61 crystals, our DFT code and VASP agreed within 0.05 eV on a centre and 1 point on a share nine times in ten, but another choice of orbitals often changes a share by 10 to 60% of itself, and typically moves a centre by 0.1 eV, or by 0.3 for an early metal's d and 0.7 for a metal's p."}, "notes": ["Our DFT code projects the states on free atoms' orbitals, made orthogonal by Löwdin's method, and our own script averages over energy, so counts and shares are approximate.", "A shell's centre is the mean energy of the middle 80% of its filled states, over all its element's atoms, and its marks are the means around their 10% and 90% points. Its count includes its share of the bonds, so a formally empty shell has one too.", "What a shell has below the lowest energy that is counted, as in the 2s bands of N, O and F, is left out, so its count can be short.", "Energies are from the Fermi level, and states are counted down to −12 eV, or −17 for Sb 5s. A shell may have gaps between its marks, so its centre is a mean and needn't be a level. Weight in a distant band can pull a mark far out, and the centre too.", "Densities of states are of both spins, and are converged to about 5%, except beside narrow peaks and in dips. Those at the Fermi level are averaged over about 0.1 eV, so beside a steep edge they take in its tail.", "The rest of the states lies in shells that aren't named, such as most elements' outer s, or in no orbital, as between the atoms. Most metals' empty p shells aren't projected on, so their neighbours' counts and shares take in part of that weight.", "These states are calculated without spin–orbit coupling, which would split Sb 5p.", "The remaining notes are on the crystal's structure and ground state.", "Without a U, r²SCAN can turn an insulating oxide or halide with moments into a metal.", "r²SCAN can give a metal moments that are too large, or that the real one lacks, and can choose the wrong order."], "caution": "The crystal's structure or ground state is in some doubt; see the notes after the results.", "values": {"filled_shells": {"Ag 4d": {"electrons_per_atom": 9.7, "centre_eV": -1.14, "lower_mark_eV": -3.0, "upper_mark_eV": -0.6}, "Sb 5s": {"electrons_per_atom": 0.6, "centre_eV": -9.03, "lower_mark_eV": -9.2, "upper_mark_eV": -8.2}, "Sb 5p": {"electrons_per_atom": 0.8, "centre_eV": -5.79, "lower_mark_eV": -6.2, "upper_mark_eV": -3.7}, "F 2p": {"electrons_per_atom": 5.6, "centre_eV": -3.74, "lower_mark_eV": -6.2, "upper_mark_eV": -2.5}}, "states_at_the_fermi_level_per_eV_per_atom": 0.38, "mean_states_per_eV_per_atom_in_ranges_from_the_fermi_level": {"−1.5 to 0 eV": 0.62, "−0.3 to 0 eV": 0.22, "0 to 0.3 eV": 0.11, "0 to 1.5 eV": 0.022}, "shares_at_the_fermi_level_percent": {"Ag 4d": 80, "F 2p": 17, "the rest": 2}, "states_at_the_fermi_level_per_eV_per_atom_of_its_element": {"Ag 4d": 3.15, "Sb 5s": 0.013, "Sb 5p": 0.013, "F 2p": 0.086}}, "structure": {"cell": {"a": 12.349}, "sites": [["Ag", "12a", 0.375, 0, 0.25], ["Sb", "16c", 0.0621, 0.0621, 0.0621], ["F", "48e", 0.0144, 0.4341, 0.3965], ["F", "48e", 0.0125, 0.1348, 0.1865]], "relaxed_in": "r²SCAN", "starting_structure": "a calculated one from the Materials Project"}, "ground_state": {"method": "r²SCAN", "program": "our DFT code", "energy_above_hull_meV_per_atom": 0, "magnetic_order": "ferromagnetic"}, "notes_on_the_results": {"notes": ["Within 1.5 eV of the Fermi level the density of states, per eV and atom and averaged over about 0.1 eV, is highest (1.43) at −1.00 eV. It stays above half of that from −1.38 to −0.88 eV. Within 1.5 eV of the Fermi level it is lowest (0.000) at +1.45 eV.", "The remaining notes are on the crystal's structure and ground state.", "The Ag ions lie on a symmetry axis and, by a rough count from the net moment, may have their d level partly filled. Uniform strains that split it led to no clearly lower state, but no run started from a Jahn–Teller distortion that alternates from ion to ion. So r²SCAN could have missed a gap that needs such a distortion, or an order of the orbitals or charges.", "The ground state's Fermi level lies about 0.3 eV above a gap of about 0.4 eV, with 4 electrons between them for every 62 atoms, and less than 0.1 eV below a gap of about 2.7 eV, with 2 holes between them for every 62 atoms. A functional without exact exchange, or a high symmetry, can spread out a carrier that the real crystal traps."]}, "run_times": {"this_property": ["Our DFT code, r²SCAN single point with density of states (62 atoms, 4×4×4 k-mesh, 8×8×8 k-mesh for the density of states, spin-polarised): 8.6 min on 16 vCPUs (AMD EPYC)."]}}